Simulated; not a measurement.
{"series": "The ions of MoCp₃₋ₙ(OMe)ₙ, in the gas", "what_changes": "the number of Cp ligands that OMe replaces, n", "about": "These values are gathered from the members' own records, and the series may have further members that aren't given here. A pair of members is compared in the methods that have both. The methods disagree on it if two put it in opposite orders, each by more than any stated margin, and it's otherwise too close to tell if one is within that margin. Signs are counted likewise. A percentage is null where the mean size is within the margin. Agreement between methods doesn't show that they're right.", "quantities": [{"quantity": "the vertical ionisation energy, in eV", "methods_and_checks": ["Single points in PySCF, in a triple-zeta basis with diffuse functions (quadruple zeta for CCSD(T)), on ωB97X-D3(BJ) structures, with a shared spin–orbit shift and, unless the value is vertical, zero-point energy. A member may never have been made. The check that follows covers only the members that are marked as within it. On 24 measured vertical ionisation energies of transition metals' compounds (d⁰ and d¹⁰ halides and oxides, metallocenes and two carbonyls), ωB97M-V is off by a mean of 0.22 eV (2.3%), which passes the limit of 5% that was set beforehand, as do its trends."], "members": [{"member": "MoCp2(OMe)", "ωB97M-V": 6.14, "PBE0-D3(BJ)": 6.0, "r²SCAN-D4": 5.99, "B2GP-PLYP-D3(BJ)": 6.08}, {"member": "MoCp(OMe)2", "note": "In ωB97M-V, MoCp(OMe)2⁺ at the neutral's structure is a mixture of spins (⟨S²⟩ is 0.44, against 0.00 for a pure singlet), and no energy is corrected for that.", "ωB97M-V": 6.17, "PBE0-D3(BJ)": 6.04, "r²SCAN-D4": 5.91, "B2GP-PLYP-D3(BJ)": 5.98}, {"member": "Mo(OMe)3", "ωB97M-V": 7.74, "PBE0-D3(BJ)": 7.67, "r²SCAN-D4": 7.42, "B2GP-PLYP-D3(BJ)": 7.49, "CCSD(T)": 7.61}], "agreement": {"margin": 0.05, "all methods": {"on_each_member's_sign": {"agree": 3, "disagree": 0}, "on_each_pair's_order": {"agree": 2, "disagree": 0, "too_close_to_tell": 1}}, "PBE0-D3(BJ) against ωB97M-V": {"on_each_member's_sign": {"agree": 3, "disagree": 0}, "on_each_pair's_order": {"agree": 2, "disagree": 0, "too_close_to_tell": 1}, "mean_difference": -0.113, "mean_absolute_difference_as_percent_of_the_mean_size": 1.7, "mean_absolute_difference_in_changes_between_members_as_percent_of_their_mean_size": 4.4}, "r²SCAN-D4 against ωB97M-V": {"on_each_member's_sign": {"agree": 3, "disagree": 0}, "on_each_pair's_order": {"agree": 2, "disagree": 0, "too_close_to_tell": 1}, "mean_difference": -0.243, "mean_absolute_difference_as_percent_of_the_mean_size": 3.6, "mean_absolute_difference_in_changes_between_members_as_percent_of_their_mean_size": 10.6}, "B2GP-PLYP-D3(BJ) against ωB97M-V": {"on_each_member's_sign": {"agree": 3, "disagree": 0}, "on_each_pair's_order": {"agree": 2, "disagree": 0, "too_close_to_tell": 1}, "mean_difference": -0.167, "mean_absolute_difference_as_percent_of_the_mean_size": 2.5, "mean_absolute_difference_in_changes_between_members_as_percent_of_their_mean_size": 11.9}}}, {"quantity": "the adiabatic ionisation energy, in eV", "methods_and_checks": ["Single points in PySCF, in a triple-zeta basis with diffuse functions (quadruple zeta for CCSD(T)), on ωB97X-D3(BJ) structures, with a shared spin–orbit shift and, unless the value is vertical, zero-point energy. A member may never have been made. Each ion has the lowest form that any start reached. Other isomers weren't searched for, and may lie lower. The check that follows covers only the members that are marked as within it. On 23 measured adiabatic ionisation energies of transition metals' compounds (small oxides, carbonyls, Cp compounds and three monofluorides), ωB97M-V is off by a mean of 0.22 eV (2.9%), which passes the limit of 5% that was set beforehand, as do its trends."], "members": [{"member": "MoCp2(OMe)", "ωB97M-V": 5.51, "PBE0-D3(BJ)": 5.5, "r²SCAN-D4": 5.49, "B2GP-PLYP-D3(BJ)": 5.3}, {"member": "MoCp(OMe)2", "ωB97M-V": 5.75, "PBE0-D3(BJ)": 5.73, "r²SCAN-D4": 5.7, "B2GP-PLYP-D3(BJ)": 5.5}, {"member": "Mo(OMe)3", "note": "The methods disagree on the spin of Mo(OMe)3⁺: the triplet is lower in PBE0-D3(BJ) and r²SCAN-D4, by up to 0.05 eV. The relaxed Mo(OMe)3⁺ is taken as the singlet in every method.", "ωB97M-V": 6.42, "PBE0-D3(BJ)": 6.6, "r²SCAN-D4": 6.47, "B2GP-PLYP-D3(BJ)": 6.19, "CCSD(T)": 6.27}], "agreement": {"margin": 0.05, "all methods": {"on_each_member's_sign": {"agree": 3, "disagree": 0}, "on_each_pair's_order": {"agree": 3, "disagree": 0}}, "PBE0-D3(BJ) against ωB97M-V": {"on_each_member's_sign": {"agree": 3, "disagree": 0}, "on_each_pair's_order": {"agree": 3, "disagree": 0}, "mean_difference": 0.05, "mean_absolute_difference_as_percent_of_the_mean_size": 1.2, "mean_absolute_difference_in_changes_between_members_as_percent_of_their_mean_size": 22.0}, "r²SCAN-D4 against ωB97M-V": {"on_each_member's_sign": {"agree": 3, "disagree": 0}, "on_each_pair's_order": {"agree": 3, "disagree": 0}, "mean_difference": -0.00667, "mean_absolute_difference_as_percent_of_the_mean_size": 0.7, "mean_absolute_difference_in_changes_between_members_as_percent_of_their_mean_size": 11.0}, "B2GP-PLYP-D3(BJ) against ωB97M-V": {"on_each_member's_sign": {"agree": 3, "disagree": 0}, "on_each_pair's_order": {"agree": 3, "disagree": 0}, "mean_difference": -0.23, "mean_absolute_difference_as_percent_of_the_mean_size": 3.9, "mean_absolute_difference_in_changes_between_members_as_percent_of_their_mean_size": 4.4}}}, {"quantity": "the adiabatic electron affinity, in eV", "methods_and_checks": ["Single points in PySCF, in a triple-zeta basis with diffuse functions (quadruple zeta for CCSD(T)), on ωB97X-D3(BJ) structures, with a shared spin–orbit shift and, unless the value is vertical, zero-point energy. A member may never have been made. Each ion has the lowest form that any start reached. Other isomers weren't searched for, and may lie lower. The check that follows covers only the members that are marked as within it. On 36 measured adiabatic electron affinities of transition metals' compounds (mostly oxides and carbonyls, with only two halides), ωB97M-V is off by a mean of 0.20 eV (9.8%), which passes the limit of 12% that was set beforehand, as do its trends."], "members": [{"member": "MoCp2(OMe)", "ωB97M-V": 0.78, "PBE0-D3(BJ)": 0.77, "r²SCAN-D4": 0.78, "B2GP-PLYP-D3(BJ)": 0.95}, {"member": "MoCp(OMe)2", "ωB97M-V": 0.74, "PBE0-D3(BJ)": 0.74, "r²SCAN-D4": 0.75, "B2GP-PLYP-D3(BJ)": 0.74}, {"member": "Mo(OMe)3", "ωB97M-V": 0.43, "PBE0-D3(BJ)": 0.28, "r²SCAN-D4": 0.33, "B2GP-PLYP-D3(BJ)": 0.39, "CCSD(T)": 0.48}], "agreement": {"margin": 0.05, "all methods": {"on_each_member's_sign": {"agree": 3, "disagree": 0}, "on_each_pair's_order": {"agree": 2, "disagree": 0, "too_close_to_tell": 1}}, "PBE0-D3(BJ) against ωB97M-V": {"on_each_member's_sign": {"agree": 3, "disagree": 0}, "on_each_pair's_order": {"agree": 2, "disagree": 0, "too_close_to_tell": 1}, "mean_difference": -0.0533, "mean_absolute_difference_as_percent_of_the_mean_size": 8.2, "mean_absolute_difference_in_changes_between_members_as_percent_of_their_mean_size": 42.9}, "r²SCAN-D4 against ωB97M-V": {"on_each_member's_sign": {"agree": 3, "disagree": 0}, "on_each_pair's_order": {"agree": 2, "disagree": 0, "too_close_to_tell": 1}, "mean_difference": -0.03, "mean_absolute_difference_as_percent_of_the_mean_size": 5.6, "mean_absolute_difference_in_changes_between_members_as_percent_of_their_mean_size": 31.4}, "B2GP-PLYP-D3(BJ) against ωB97M-V": {"on_each_member's_sign": {"agree": 3, "disagree": 0}, "on_each_pair's_order": {"agree": 2, "disagree": 0, "too_close_to_tell": 1}, "mean_difference": 0.0433, "mean_absolute_difference_as_percent_of_the_mean_size": 10.8, "mean_absolute_difference_in_changes_between_members_as_percent_of_their_mean_size": 60.0}}}, {"quantity": "the peak of the total cross section for ionisation by electrons, in Å²", "methods_and_checks": ["The binary-encounter-Bethe (BEB) model, on PySCF's Hartree–Fock orbitals with its threshold moved to DFT's ionisation energy, or on G₀W₀'s levels from ωB97X-D3(BJ). Both have core potentials beyond Ne. On 1 measured peak cross section of a transition metal's compound, BEB on Hartree–Fock's levels is off by 0.30 Å² (2.0%), but that is too few to judge."], "members": [{"member": "MoCp2(OMe)", "BEB on Hartree–Fock's levels": 31.2, "BEB on G₀W₀'s levels": 37.0}, {"member": "MoCp(OMe)2", "BEB on Hartree–Fock's levels": 24.2, "BEB on G₀W₀'s levels": 29.0}, {"member": "Mo(OMe)3", "BEB on Hartree–Fock's levels": 17.6, "BEB on G₀W₀'s levels": 20.7}], "agreement": {"BEB on G₀W₀'s levels against BEB on Hartree–Fock's levels": {"on_each_member's_sign": {"agree": 3, "disagree": 0}, "on_each_pair's_order": {"agree": 3, "disagree": 0}, "mean_difference": 4.57, "mean_absolute_difference_as_percent_of_the_mean_size": 18.8, "mean_absolute_difference_in_changes_between_members_as_percent_of_their_mean_size": 19.9}}}, {"quantity": "the mean static electronic polarisability, in Å³", "methods_and_checks": ["ωB97M-V without its VV10 term, in PySCF, with all electrons in x2c-TZVPPall and diffuse functions. The polarisability is the electronic part alone, from the dipole in small static fields. The check that follows covers only the members that are marked as within it. On 16 measured polarisabilities (of hydrides, halides, three metallocenes and OsO4), ωB97M-V is off by a mean of 0.31 Å³ (3.6%), which passes the limit of 6% that was set beforehand, as do its trends."], "members": [{"member": "MoCp2(OMe)", "ωB97M-V": 23.2}, {"member": "MoCp(OMe)2", "ωB97M-V": 19.2}, {"member": "Mo(OMe)3", "ωB97M-V": 14.2}]}]}